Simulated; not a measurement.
{"formula": "LaTi2Al20", "space_group": "Fd-3m", "property": "relaxed structure and ground state", "method": {"name": "PBE0", "program": "dft", "in_general": "The crystal is relaxed with density functional theory in a plane-wave PAW code, using PBE0, a hybrid functional with a quarter of exact exchange, with spin. DFT starts from a learned potential's guess (PET-MAD or PET-OMat) where that lies near the starting structure, and from the starting structure too where the guess goes far. A few collinear magnetic orders are tried wherever a moment survives, and the relaxation keeps the starting symmetry unless such an order lowers it. All this is at 0 K, for perfectly ordered crystals, without zero-point energy, spin–orbit coupling, a Hubbard U or long-range dispersion forces. Here r²SCAN relaxes each crystal first and searches its magnetic orders. PBE0 then relaxes it again on a coarser k-mesh, and its energy is corrected to the usual mesh by the change that r²SCAN shows between the two. In HSE06, where we tested it, that leaves an error of about 2 meV per atom in an insulator, and up to 20 in a metal. Where both functionals give a crystal no moments and a gap of over 0.15 eV, and r²SCAN shows that the coarser mesh displaces its structure, that is corrected in the same way."}, "notes": ["PBE0 began from r²SCAN's result, and ran on a coarser k-mesh. Its energy is corrected to the usual mesh by the change that r²SCAN shows between the two, which in a metal leaves it uncertain by 5 to 20 meV per atom."], "values": {"volume_Å3_per_atom": 17.15, "density_g_per_cm3": 3.26, "band_gap_eV": 0.0, "magnetic_order": "none"}, "structure": {"origin_choice": 2, "cell": {"a": 14.667}, "sites": [["La", "8a", 0.125, 0.125, 0.125], ["Ti", "16d", 0.5, 0.5, 0.5], ["Al", "16c", 0, 0, 0], ["Al", "48f", 0.4881, 0.125, 0.125], ["Al", "96g", 0.0592, 0.0592, 0.3255]], "relaxed_in": "PBE0", "starting_structure": "a measured one from the Crystallography Open Database", "before_relaxation": {"space_group": "Fd-3m", "origin_choice": 2, "cell": {"a": 14.771}, "sites": [["La", "8a", 0.125, 0.125, 0.125], ["Ti", "16d", 0.5, 0.5, 0.5], ["Al", "16c", 0, 0, 0], ["Al", "48f", 0.4871, 0.125, 0.125], ["Al", "96g", 0.0591, 0.0591, 0.3256]]}}, "measured": ["Measured at 298 K: a = 14.771 Å (Kangas et al., Journal of Solid State Chemistry, 2012; COD 1562862). The relaxed volume is 2.1% smaller. In the measured cell, the relaxed fractional coordinates put every atom within 0.02 Å of its measured place."], "notes_on_the_results": {"notes": ["Relaxed LaTi₂Al₂₀: space group Fd-3m, 46 atoms in the primitive cell, 17.15 Å³ per atom, 3.26 g/cm³", "Neighbours: La has 16 Al (4 at 3.18 and 12 at 3.24 Å). Ti has 12 Al (6 at 2.60 and 6 at 2.84 Å) [icosahedron]. Al1 has 12 Al at 3.13 Å and 2 La at 3.18 Å. Al2 has 2 Ti at 2.60 Å and 10 Al (2 at 2.75, 4 at 2.84 and 4 at 2.88 Å). Al3 has 10 Al at 2.73 to 3.13 Å, 1 Ti at 2.84 Å and 1 La at 3.24 Å.", "Formation energy: −0.296 eV per atom, from double hcp La (space group P6_3/mmc), ω-Ti (space group P6/mmm; PBE0 puts this form 12 meV per atom lower than hcp Ti) and fcc Al (space group Fm-3m).", "Magnetism: no moments. No lower state with moments came from a search in r²SCAN, or from a start with high spins in PBE0.", "r²SCAN had relaxed the crystal to 17.10 Å³ per atom.", "Band gap (PBE0): none, so it is a metal."]}, "run_times": {"this_calculation": ["The learned potential PET-MAD, first guess at the structure, which DFT may not use (46 atoms): 7 s on 4 vCPUs (AMD EPYC).", "r²SCAN single point, 2 runs (46 atoms, 16 k-points): 9 s and 18 s (spin-polarised) on 4 vCPUs.", "r²SCAN single point, 2 runs (46 atoms, 5×5×5 k-mesh): 9 to 11 s each on 16 vCPUs.", "r²SCAN relaxation (46 atoms, 4×4×4 k-mesh, 4 steps): 13 s on 16 vCPUs (AMD EPYC).", "PBE0 single point, 3 runs (46 atoms, 16 k-points): from 2.7 min to 11 min (spin-polarised) on 16 vCPUs (AMD EPYC), summing to 22 min.", "PBE0 relaxation (46 atoms, 16 k-points, 4 steps): 9.6 min on 16 vCPUs (Intel Xeon).", "Together these used 8.6 vCPU-hours."]}}